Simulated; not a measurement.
{"formula": "Rb2KGaF6", "space_group": "Fm-3m", "property": "electric field gradients and quadrupole couplings", "method": {"name": "r²SCAN", "program": "dft", "known_error": "In our tests on 74 crystals, 83 quadrupole couplings of various elements lay typically 10% from the measured ones, and within 25% four times in five, though small ones can be far off."}, "notes": ["The gradients are for atoms at rest. Vzz is the tensor's principal value of largest size.", "The remaining notes are on the crystal's structure and ground state.", "The gap of a halide in r²SCAN is typically 25 to 35% too narrow, by our tests."], "values": {"sites": {"Rb": {"Vzz_1e21_V_per_m2": 0.0}, "K": {"Vzz_1e21_V_per_m2": 0.0}, "Ga": {"Vzz_1e21_V_per_m2": 0.0}, "F": {"Vzz_1e21_V_per_m2": 7.43, "asymmetry": 0.0, "Vzz_axis": "along ⟨100⟩ (towards a neighbouring Ga)"}}}, "structure": {"cell": {"a": 8.79}, "sites": [["Rb", "8c", 0.25, 0.25, 0.25], ["K", "4a", 0, 0, 0], ["Ga", "4b", 0.5, 0.5, 0.5], ["F", "24e", 0.2843, 0, 0]], "relaxed_in": "r²SCAN", "starting_structure": "a calculated one from the Materials Project"}, "ground_state": {"method": "r²SCAN", "program": "dft", "energy_above_hull_meV_per_atom": 0, "magnetic_order": "none"}, "notes_on_the_results": {"notes": ["Among the atoms of F, Vzz lies along 3 different directions.", "By Löwdin's projections, F's p orbital along the axis of Vzz holds 1.83 electrons, and the two across it 1.95 each on average. These counts move charge from anions to cations, so they compare only between sites with like neighbours, and to about 0.03 electron. In our tests an imbalance of under 0.2 electron followed the gradient poorly."]}, "run_times": {"this_property": ["r²SCAN single point with electric field gradients (10 atoms, 6×6×6 k-mesh): 4 s on 4 vCPUs (AMD EPYC).", "r²SCAN single point (10 atoms, 6×6×6 k-mesh): 5 s on 4 vCPUs (AMD EPYC).", "Together these used 36 vCPU-seconds."]}}